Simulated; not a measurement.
{"formula": "MnSeO3", "space_group": "P2_1/c", "property": "lattice thermal conductivity", "of": {"temperature_K": 600}, "method": {"name": "the phonons' Boltzmann equation with three-phonon, four-phonon and isotope scattering but none by spins, and wave-like tunnelling between branches, on forces from r²SCAN+U", "program": "The DFT code, phono3py 4.13 and FourPhonon 1.3, with our own scripts for the force constants", "known_error": "In our tests near 300 K, some in PBEsol, crystals that were too anharmonic for this method or had imaginary modes came out at 0.3 to 4 times the measured value."}, "notes": ["The forces are those of the antiferromagnetic state that was calculated, at 0 K. Heat that the spins carry is left out, and so is their scattering of phonons. That scattering would lower the lattice's part, above all where the spins are disordered. In our test at 300 K, MnF₂, MnO and MnTe, and NiO and Fe₂O₃ with a U, came out at 0.7 to 1.4 times their measured conductivities, but Cr₂O₃ at 3.4 times.", "An element's sites are numbered in the order in which the structure lists them.", "Wavevectors q are in the reciprocal axes of the conventional cell.", "The remaining notes are on the crystal's structure and ground state.", "A real form can lie above another if it is made at high pressure or temperature. DFT can also misrank two forms, as r²SCAN puts rutile above anatase, and hcp Co above bcc.", "In our tests on oxides, the gap in r²SCAN with a U missed measured ones by 0.5 eV on average, and was about as often too wide as too narrow.", "r²SCAN+U can choose the wrong magnetic order, or give one to a crystal that really has none."], "caution": "Some of these results are doubtful; see the notes after them.", "values": {"conductivity_W_per_m_K": null}, "structure": {"cell": {"a": 5.269, "b": 8.353, "c": 13.798, "beta": 98.89}, "sites": [["Mn", "4e", 0.0298, 0.2343, 0.2508], ["Mn", "4e", 0.4193, 0.0767, 0.6021], ["Se", "4e", 0.1331, 0.7177, 0.5034], ["Se", "4e", 0.4854, 0.5376, 0.3144], ["O", "4e", 0.0136, 0.2403, 0.8986], ["O", "4e", 0.1157, 0.2474, 0.091], ["O", "4e", 0.2291, 0.0446, 0.7406], ["O", "4e", 0.3087, 0.6082, 0.0016], ["O", "4e", 0.3302, 0.0633, 0.2756], ["O", "4e", 0.3567, 0.7244, 0.322]], "relaxed_in": "r²SCAN+U (U = 1.7 eV on Mn)", "starting_structure": "a measured one from the Crystallography Open Database"}, "ground_state": {"method": "r²SCAN+U", "program": "dft", "energy_above_hull_meV_per_atom": 6, "magnetic_order": "antiferromagnetic"}, "notes_on_the_results": {"notes": ["The conductivity isn't settled, since at 600 K the calculated widths of its phonons are on average 18.6% of their frequencies, counting none as over 100%, and we trust this perturbation theory only up to 8%. Without four-phonon scattering, whose calculated rates are unsure once they are so high, the mean width would be 9.3%. The fitted force constants give no imaginary phonon.", "The solution itself came to 0.79 W/(m K), as a mean over directions. That and the figures below may be far off, and count as no values. In our tests, crystals that were too anharmonic mostly came out at 0.4 to 0.9 times their measured conductivities, but CuI at 4 times. The force constants were fitted to the forces in 70 randomly displaced supercells, with Born charges found by perturbation theory with PBEsol+U, on the crystal as relaxed in that, with a U of 3.9 eV on Mn.", "By direction, the solution came to 0.80 W/(m K) along a, 0.70 along b and 0.89 along c, and its principal values are 0.70, 0.76 and 0.91. The lowest lies along b.", "The heat capacity is 2.56 MJ/(m³ K). In displacements as large as classical thermal motion's, the cubic forces are 23% of the harmonic ones. The strongest bonds set that figure, which says little of a loosely held atom. Over all the modes, most of which carry little heat, the phonons' widths are on average 18.6% of their frequencies, and would be 9.3% without four-phonon scattering. Four-phonon collisions make 46% of the scattering of those that carry the heat.", "Half of the heat is carried by phonons below 35 cm⁻¹, and nine tenths below 225, in a spectrum that reaches 881 and whose widest gap runs from 523 to 659. Half is carried by free paths of over 2.3 nm, in modes that hold 0.62% of the heat capacity. Half is carried by phonons that are faster than 2.1 km/s, and half by those that live longer than 1.2 ps. These medians follow whichever modes still carry the heat, so more scattering can raise them.", "By frequency, in steps of 50 cm⁻¹ from zero, the shares of the heat are 70, 10, 5, 4, 2, 2, 0, 1, 1 and 1%, with 5% above 500. By branch, counted from the lowest at each wavevector, the first 6 carry 21, 30, 13, 4, 4 and 1%, and the other 114 together 27%.", "These are the 8 modes with the largest shares of the heat on this mesh of 105 wavevectors, each with its number of equivalent wavevectors, its frequency, speed and lifetime, and their joint share: branch 2 at q = (0, 1/5, 0), ×2, 20 cm⁻¹, 2.5 km/s, 7.2 ps, 5.7%; branch 2 at q = (0, 0, 1/3), ×2, 20 cm⁻¹, 2.4 km/s, 7.3 ps, 5.7%; branch 2 at q = (1/7, 0, 0), ×2, 20 cm⁻¹, 2.3 km/s, 6.5 ps, 5.0%; branch 1 at q = (0, 0, 1/3), ×2, 19 cm⁻¹, 2.3 km/s, 4.9 ps, 3.6%; branch 2 at q = (1/7, 1/5, 0), ×4, 29 cm⁻¹, 2.2 km/s, 3.0 ps, 3.3%; branch 3 at q = (0, 1/5, 0), ×2, 22 cm⁻¹, 2.4 km/s, 4.3 ps, 3.1%; branch 2 at q = (1/7, 1/5, −1/3), ×4, 36 cm⁻¹, 2.4 km/s, 2.1 ps, 2.9%; branch 1 at q = (1/7, 1/5, 0), ×4, 20 cm⁻¹, 2.1 km/s, 2.4 ps, 2.5%. The modes nearest Γ also stand for the longer waves that the mesh misses, so their shares, and those of the lowest frequencies, depend on the mesh. The four-phonon rates are sampled at random, so the lifetime and share of a mode that is scattered mostly that way can be far off.", "It would be 25% higher without four-phonon scattering, the same with one isotope of each element, and the same by relaxation times, which treat every collision as resisting the flow. Tunnelling between modes gives 77% of it, or 0.61 W/(m K), which is left out of the shares of the heat above. Our own correction for the longest sound waves, which phono3py's mesh samples poorly, gives 4% of the conductivity. In grains of 100 nm, whose walls scatter every phonon, it is 0.78 W/(m K), or 99% as much. That includes 0.61 W/(m K) of tunnelling, which was calculated again with the walls' scattering added to the modes' widths. Of the heat in those grains, tunnelling aside, half is carried below 36 cm⁻¹ and nine tenths below 245, and the lowest three branches carry 62%. With tunnelling, the conductivity within such a grain is 0.79 W/(m K) along a, 0.69 along b and 0.88 along c. Tunnelling isn't calculated again for the mean values without four-phonon scattering and with one isotope of each element, but is held at 0.61 W/(m K).", "By the fitted force constants, the lowest optical mode at Γ is 43 cm⁻¹, with 46% of its kinetic energy on Se (31% on Se2 and 15% on Se1), 27% on O and 26% on Mn (22% on Mn1); and the lowest mode of the waves that double the cell, at q = (1/2, 0, 0), is 12 cm⁻¹, moving the atoms mostly along b, with 36% of its kinetic energy on Mn (22% on Mn1 and 14% on Mn2), 36% on Se (28% on Se2) and 28% on O. Under 40 cm⁻¹ the fit can be off by tens of cm⁻¹, and can hide a weak instability. A mode can be low because its atoms are heavy, so these shares needn't show which atom is held most loosely.", "At 600 K its phonons are strongly damped. Heat then also shifts their frequencies, which is left out, and can change the value by a third or more.", "In its harmonic spectrum, by frozen waves, a mode at Γ or on the zone's boundary is too soft, beside the calculation's noise, to be sure of its frequency or that it's real.", "The remaining notes are on the crystal's structure and ground state.", "The crystal lies 6 meV per atom above another structure of this formula, a measured one (COD 7008301) in space group P2_1/c too but with its atoms arranged differently."]}, "run_times": {"this_property": ["Drawing of randomly displaced supercells: 7 s on 4 vCPUs (AMD EPYC).", "r²SCAN+U single point, 74 runs (spin-polarised): from 26 s (120 atoms, 2 k-points) to 4.1 min (200 atoms, 4 k-points) on 16 vCPUs (AMD EPYC), summing to 79 min.", "PBEsol+U single point, 2 runs (40 atoms, spin-polarised): 22 s (20 k-points) and 80 s (72 k-points) on 16 vCPUs (AMD EPYC).", "PBEsol+U relaxation (40 atoms, 20 k-points, spin-polarised, 6 steps): 62 s on 16 vCPUs (AMD EPYC).", "PBEsol+U single point with band energies, 3 runs (40 atoms, 72 k-points, spin-polarised): from 1.8 min (bands at 21 k-points) to 3.1 min (bands at 90 k-points) on 16 vCPUs (AMD EPYC), summing to 7.2 min.", "PBEsol+U DFPT permittivity and Born charges with their ground state (40 atoms, 20 k-points, further k-points of its own for the field's response, spin-polarised): 2.3 min on 16 vCPUs (AMD EPYC).", "phono3py and FourPhonon, phonon Boltzmann transport with three-phonon scattering and randomly sampled four-phonon processes, after a fit of force constants to given forces (40 atoms, 105 three-phonon q-points): 14 min on 16 vCPUs (AMD EPYC).", "Together these used 28 vCPU-hours."]}}